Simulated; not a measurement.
{"formula": "Hg2As3Br", "space_group": "C2/c", "property": "point defect", "of": {"defect": "interstitial H"}, "method": {"name": "DD-RSH-CAM supercell at one k-point, with the atoms held where r²SCAN+rVV10 left them after a search in PBEsol, and corrected for its size", "program": "VASP 6.6.1, with our DFT code for the band gap and the permittivities, and pydefect 0.10.1 for the correction", "known_error": "Hydrogen's levels were 0.13 eV from measured ones on average in eight semiconductors."}, "notes": ["Charges from +1 to −1 were calculated, in a supercell of 48 atoms whose images lie 10.6 Å apart. There, at one mean-value k-point, away from Γ, VASP relaxed 14 defect structures with PBEsol, and then, with r²SCAN+rVV10, the best at each charge that the defect held. A relaxation stops, often at its first step in the second functional, once it is predicted to gain under 4 meV more in the first or 8 meV in the second, and that gain is counted. One that runs out of steps may have up to 50 meV left. The size correction (after Kumagai and Oba) uses a static permittivity of 18 to 21 by axis.", "Only its likeliest places were calculated, so a lower one may have been missed. Only the nearest neighbours are listed, so longer bonds may be left out.", "The remaining notes are on the crystal's structure and ground state.", "Without spin–orbit coupling, a narrow gap in r²SCAN+rVV10 of a compound of Sb, Te, Hg or Tl can be too wide as well as too narrow."], "caution": "Some of these results are doubtful; see the notes after them.", "structure": {"cell": {"a": 8.121, "b": 9.32, "c": 8.171, "beta": 99.25}, "sites": [["Hg", "8f", 0.2213, 0.1321, 0.1538], ["As", "4e", 0, 0.295, 0.25], ["As", "8f", 0.1292, 0.4387, 0.4855], ["Br", "4e", 0, 0.8653, 0.25]], "relaxed_in": "r²SCAN+rVV10", "starting_structure": "a calculated one from the Materials Project"}, "values": {"host_band_gap_eV": 1.46, "stable_charges": [1, -1], "further_charges_may_be_stable": true, "transition_levels": [{"charges": "+1/-1", "above_valence_band_eV": 1.38, "below_conduction_band_eV": 0.08}]}, "ground_state": {"method": "r²SCAN+rVV10", "program": "our DFT code", "energy_above_hull_meV_per_atom": 0, "magnetic_order": "none"}, "notes_on_the_results": {"notes": ["VASP then ran DD-RSH-CAM on two of the defect's structures and on the perfect cell, with the atoms held. Those are the states that were stable in r²SCAN or might become so, and the hybrid hasn't tested any other charge. The valence-band top is the perfect cell's highest level, moved by r²SCAN's step from its k-point to the true top, and the gap of 1.5 eV is DD-RSH-CAM's by our DFT code. These values leave out spin–orbit coupling, which hardly changes the ground state's gap. DD-RSH-CAM's share of exact exchange falls from 100% at short range to 8% at long range, which is the inverse of the crystal's electronic permittivity, and is half way between at 0.4 Å.", "As the Fermi level rises through the gap, the defect's charge goes from +1 to −1. (+1/−1) lies 1.38 eV above the valence-band top and 0.08 eV below the conduction-band bottom. It takes more than one electron at once, but there the charge 0 lies 0.07 eV higher by a hydrogen-like estimate, so near that a negative U isn't shown.", "Counting from the valence-band top, the study from r²SCAN+rVV10's energies, in HSE06's gap of 1.5 eV, has (+1/−1) at 1.26 eV. That puts (+1/−1) 0.20 eV below HSE06's conduction-band bottom.", "At a charge of +1, it has 1 As at 1.53 Å. At a charge of −1, it has 1 As at 1.56 Å.", "The level (+1/−1) lies so near the conduction-band bottom that the charge −1 may not be stable.", "The remaining notes are on the crystal's structure and ground state.", "Learned potentials relaxed some other structures of this formula and put them higher, and DFT didn't calculate them, so one may still be lower."]}, "run_times": {"this_property": ["Our DFT code, r²SCAN DFPT permittivity and Born charges with their ground state (12 atoms, 75 k-points, further k-points of its own for the field's response): 1.8 min on 16 vCPUs (AMD EPYC).", "Our DFT code, RPA@r²SCAN dielectric matrix at one q-point with its ground state (12 atoms, 2 k-points, 1,273 empty bands, 150 eV screening cutoff): 1.9 min on 16 vCPUs (Intel Xeon).", "Our DFT code, DD-RSH-CAM single point (12 atoms, 63 k-points): 4.3 min on 16 vCPUs (Intel Xeon).", "Our DFT code, DD-RSH-CAM's screened stand-in single point with band energies (12 atoms, 63 k-points, bands at 8 k-points): 16 min on 16 vCPUs (Intel Xeon).", "Our DFT code, r²SCAN single point, 2 runs (12 atoms): 11 s (32 k-points) and 27 s (147 k-points) on 4 vCPUs (AMD EPYC).", "Our DFT code, r²SCAN single point with band energies, 3 runs (12 atoms, 32 k-points): from 8 s (bands at 55 k-points) to 11 s (bands at 72 k-points) on 16 vCPUs (AMD EPYC), summing to 28 s.", "Our DFT code, HSE06 single point with band energies (12 atoms, 63 k-points, bands at 8 k-points): 3.6 min on 16 vCPUs (AMD EPYC).", "Our DFT code, r²SCAN single point with band energies (12 atoms, 75 k-points, bands at 4 k-points): 18 s on 4 vCPUs (Intel Xeon).", "Our DFT code, r²SCAN DFPT Γ-point phonons, permittivity and Born charges with their ground state (12 atoms, 75 k-points, further k-points of its own for the field's response): 3.1 min on 16 vCPUs (Intel Xeon).", "pydefect, finite-size charge corrections, 16 runs: 1 to 2 s each on 4 vCPUs, summing to 29 s.", "Its runs, timed or not, include those on the perfect crystal, and the semilocal search for the defect's structures."]}}